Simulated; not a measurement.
{"formula": "TlMnCl3", "space_group": "Pm-3m", "property": "the elastic constants, and the bulk, shear and Young's moduli", "method": {"name": "small strains, starting from the crystal as relaxed in optB88-vdW", "program": "VASP 6.6.1", "run_in": "optB88-vdW", "as_run": ["VASP strained the relaxed crystal, in optB88-vdW."], "in_general": "The cell is strained slightly along each independent direction, its atoms are relaxed, and the elastic constants are read from the stresses, in the ground state's own method and magnetic order. The moduli are Hill's means for a dense polycrystal at 0 K. They say how a perfect crystal gives at first, and nothing of when it yields or breaks. Our DFT code, VASP or ABINIT gives the forces and stresses, and our own scripts fit the constants to them. Outside our DFT code they also relax the atoms, and they correct VASP's stress for its cutoff."}, "notes": ["VASP strained the relaxed crystal, in optB88-vdW."], "structure": {"cell": {"a": 4.987}, "sites": [["Tl", "1a", 0, 0, 0], ["Mn", "1b", 0.5, 0.5, 0.5], ["Cl", "3c", 0, 0.5, 0.5]], "relaxed_in": "optB88-vdW", "starting_structure": "a calculated one from the Materials Project"}, "values": {"bulk_modulus_in_GPa": 39, "shear_modulus_in_GPa": 19, "Young's_modulus_in_GPa": 48}, "notes_on_the_results": {"notes": ["Elastic constants in GPa (atoms relaxed under strains of about 1%): C₁₁ = 65.7, C₁₂ = 25.7, C₄₄ = 17.8.", "A polycrystal, by Hill's mean: bulk modulus 39.0 GPa, shear modulus 18.6 GPa, Young's modulus 48.2 GPa, Poisson's ratio 0.29."]}, "run_times": {"this_calculation": ["The learned potential PET-OMat, finite-difference Hessian to precondition DFT's relaxation, 3 runs (10 atoms): 1 s each on 4 vCPUs (AMD EPYC), summing to 3 s.", "VASP, optB88-vdW relaxation in a fixed cell for the elastic constants, 3 runs (10 atoms, 4×4×4 k-mesh, spin-polarised, 1 step): 87 s to 2.4 min each on 16 vCPUs, summing to 6.0 min.", "Together these used 97 vCPU-minutes."]}}